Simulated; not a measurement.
{"formula": "La5Si4", "space_group": "P4_12_12", "property": "surface energy and work function", "of": {"face": "(1 1 0)", "termination": "half a plane of La, with 2 Si at 0.14 Å beneath it as cut"}, "method": {"name": "r²SCAN on a slab", "program": "dft", "known_error": "In our r²SCAN tests on four faces of Fe and Ni, work functions were 0.25 to 1.0 eV too low, and Fe's mean surface energy matched measurement; other magnets' are untested."}, "notes": ["Those differ slightly, which adds to the error of any difference between the runs, and can by itself fail a check.", "The slab was started in the crystal's magnetic order, and no other was tried at the face.", "The surface stress is rough: in our test on one face of a metal, it went from 0.8 to 1.9 N/m with the mesh and the thickness.", "The cut leaves half of one plane on each side, and a face that ends in a whole plane can have very different values.", "The cut breaks 16.7 La–Si (3.05 to 3.42 Å) and 10.0 La–La (3.61 to 4.13 Å) bonds per nm², for the two new faces together.", "The slab is bare and stoichiometric. A learned potential (PET-OMat) chose its cut and starting positions, from which r²SCAN relaxed it, with its middle held. A reconstruction may have been missed, and no other thickness was tried."], "caution": "The crystal's structure or ground state is in some doubt; see the notes after the results.", "values": {"surface_energy_J_per_m2": 0.93, "work_function_eV": 2.56, "tensile_surface_stress_averaged_over_directions_N_per_m": 1.4, "outer_atoms_move_out_from_slab_middle_A": {"La": -0.2}}, "structure": {"cell": {"a": 8.048, "c": 15.755}, "sites": [["La", "4a", 0.1924, 0.1924, 0], ["La", "8b", 0.011, 0.6206, 0.697], ["La", "8b", 0.0225, 0.1261, 0.6255], ["Si", "8b", 0.0797, 0.2895, 0.809], ["Si", "8b", 0.1705, 0.8042, 0.9565]], "relaxed_in": "r²SCAN", "starting_structure": "a measured one from the Crystallography Open Database", "slab": {"atoms": 72, "thickness_A": 11.4, "surface_cell": {"a": 11.38, "b": 15.76, "gamma": 90.0}}}, "ground_state": {"method": "r²SCAN", "program": "dft", "energy_above_hull_meV_per_atom": 6, "magnetic_order": "ferromagnetic", "kind_of_order_is_decided_in_this_method": false}, "notes_on_the_results": {"notes": ["Another cut of this face gives 0.93 J/m², as the mean of its two sides.", "The remaining notes are on the crystal's structure and ground state.", "The magnetic order is undecided, since the lowest states are too close to rank with confidence. DFT often gives a metal weak moments that the real one lacks, so this one's may not be real."]}, "run_times": {"this_property": ["The learned potential PET-OMat, first guess at the structure, which DFT may not use (36 atoms): 10 s on 4 vCPUs (Intel Xeon).", "The learned potential PET-OMat, screening and relaxations of candidate slabs, 4 runs: from 74 s (at most 96 atoms, 1 face) to 3.4 min (at most 177 atoms, 7 faces) on 16 vCPUs (AMD EPYC), summing to 8.3 min.", "r²SCAN relaxation in a fixed cell, 3 runs (spin-polarised, cell with vacuum): from 12 s (36 atoms, 25 k-points, 6 steps) to 35 s (72 atoms, 12 k-points, 8 steps) on one H100 GPU, summing to 67 s.", "r²SCAN single point, 2 runs (spin-polarised): 21 s (72 atoms, 20 k-points, cell with vacuum) and 24 s (36 atoms, 240 k-points) on one H100 GPU.", "r²SCAN single point (36 atoms, 245 k-points, spin-polarised): 4.0 min on 16 vCPUs (AMD EPYC).", "r²SCAN single point, 2 runs (spin-polarised, cell with vacuum): 11 s (36 atoms, 49 k-points) and 27 s (72 atoms, 20 k-points) on one H100 GPU.", "r²SCAN single point, 4 runs (72 atoms, spin-polarised): from 6.7 min (140 k-points) to 14 min (28 k-points, cell with vacuum) on 32 vCPUs, summing to 40 min.", "r²SCAN single point (36 atoms, 252 k-points, spin-polarised): 7.7 min on 16 vCPUs (AMD EPYC).", "r²SCAN relaxation in a fixed cell, 3 runs (72 atoms, 15 k-points, spin-polarised, cell with vacuum): from 2.3 h (6 steps) to 4.1 h (5 steps) on 16 vCPUs (AMD EPYC), summing to 10 h.", "Together these used 190 vCPU-hours and 2.5 min of an H100.", "These runs were for 6 cuts of its faces together."]}}